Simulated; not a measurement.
{"formula": "Zn5SeS4", "space_group": "I-4m2", "property": "point defect", "of": {"defect": "Li on Zn's site", "site": ["Zn", "4e", 0, 0, 0.4022]}, "method": {"name": "HSE06 supercell at one k-point, with the atoms held where r²SCAN left them after a search in PBEsol, and corrected for its size", "program": "VASP 6.6.1, with our DFT code for the band gap and the permittivities, and pydefect 0.10.1 for the correction", "known_error": "Only two deep acceptors' levels were checked, which were 0.06 and 0.13 eV deeper than measured."}, "notes": ["Charges from +1 to −1 were calculated, in a supercell of 90 atoms whose images lie 11.6 Å apart. There, at one mean-value k-point, away from Γ, VASP relaxed twelve defect structures with PBEsol, and then, with r²SCAN, the best at each charge that the defect held. A relaxation stops, often at its first step in the second functional, once it is predicted to gain under 4 meV more in the first or 8 meV in the second, and that gain is counted. One that runs out of steps may have up to 50 meV left. The size correction (after Kumagai and Oba) uses a static permittivity of 8.7. Of three sites it is on the one that is lowest at a charge of −1, by 0.00 and 0.05 eV in PBEsol. Its other charges were started only there, and on another site its levels may differ.", "This Li has no valence electron left to give once the defect's charge is −1, so at +1 the further holes are on the host's atoms. Only the nearest neighbours are listed, so longer bonds may be left out.", "The remaining notes are on the crystal's structure and ground state.", "The gap in r²SCAN is typically 20 to 30% too narrow, by our tests."], "caution": "Some of these results are doubtful; see the notes after them.", "values": {"host_band_gap_eV": 3.05, "stable_charges": [1, 0, -1], "transition_levels": [{"charges": "+1/0", "above_valence_band_eV": 0.04, "below_conduction_band_eV": 3.01}, {"charges": "0/-1", "above_valence_band_eV": 0.12, "below_conduction_band_eV": 2.93, "kind": "shallow acceptor"}]}, "structure": {"cell": {"a": 3.851, "c": 27.201}, "sites": [["Zn", "2a", 0, 0, 0], ["Zn", "4e", 0, 0, 0.1957], ["Zn", "4e", 0, 0, 0.4022], ["Se", "2c", 0, 0.5, 0.25], ["S", "4f", 0, 0.5, 0.0489], ["S", "4f", 0, 0.5, 0.6468]], "relaxed_in": "r²SCAN", "starting_structure": "a calculated one from the Materials Project"}, "ground_state": {"method": "r²SCAN", "program": "our DFT code", "energy_above_hull_meV_per_atom": 6, "magnetic_order": "none"}, "notes_on_the_results": {"notes": ["VASP then ran HSE06 on three of the defect's structures and on the perfect cell, with the atoms held. Those are the states that were stable in r²SCAN or might become so, and the hybrid hasn't tested any other charge. The valence-band top is the perfect cell's highest level, moved by r²SCAN's step from its k-point to the true top, and the gap of 3.0 eV is HSE06's by our DFT code.", "As the Fermi level rises through the gap, the defect's charge goes from +1 to 0, then −1. (+1/0) lies 0.04 eV above the valence-band top and 3.01 eV below the conduction-band bottom. (0/−1) is shallow: no deeper state of its hole was found, and a hydrogen-like model with a calculated band mass of 0.68 free-electron masses binds it by roughly 0.12 eV.", "Counting from the valence-band top, the study from r²SCAN's energies, in the same gap, has (0/−1) shallow, about 0.12 eV from the valence-band top by a hydrogen-like model.", "At a charge of −1, it has 4 S at 2.38 Å, where Zn had 4 S at 2.34 Å. At a charge of +1, it has 4 S at 2.27 to 2.40 Å, where Zn had 4 S at 2.34 Å, and lies 0.5 Å off the site, and 2 S atoms have moved 0.9 Å off their sites, and two S have formed a bond of 2.12 Å.", "In HSE06 some of the charge is in a band at a charge of 0, so that state is left out.", "These further numbers aren't settled. A state at a charge of 0 isn't counted, since some of the charge is in a band. If it is counted, then by HSE06's own states, at +1, 0 and −1, (+1/0) lies 0.01 eV above the valence-band top, and (0/−1) lies 0.16 eV above the valence-band top. The energy of so spread a hole depends on the cell. At its one k-point, the perfect crystal's highest filled level lies 0.12 eV below the valence-band top, and the hole gains up to 0.07 eV by exchange with itself.", "A shallow level's depth isn't the hybrid's own, since the model takes its mass and permittivity from the study in r²SCAN. The level (+1/0) lies so near the valence-band top that the charge +1 may not be stable. HSE06 often makes so wide a gap too narrow, by a few tenths of an eV or, in the widest, by over 2 eV, so levels may lie further from one edge or both than is given, and one just inside the true gap may be missed."]}, "run_times": {"this_property": ["Our DFT code, r²SCAN single point (10 atoms, 49 k-points): 9 s on 4 vCPUs (AMD EPYC).", "Our DFT code, HSE06 single point (10 atoms, 49 k-points): 41 s on 16 vCPUs (AMD EPYC).", "Our DFT code, r²SCAN single point with band energies (10 atoms, 144 k-points, bands at 4 k-points): 14 s on 4 vCPUs (AMD EPYC).", "Our DFT code, r²SCAN DFPT Γ-point phonons, permittivity and Born charges with their ground state (10 atoms, 81 k-points, further k-points of its own for the field's response): 33 s on 16 vCPUs (AMD EPYC).", "pydefect, finite-size charge corrections, 14 runs: 2 to 4 s each on 4 vCPUs, summing to 34 s.", "Its runs, timed or not, include those on the perfect crystal, and the semilocal search for the defect's structures."]}}